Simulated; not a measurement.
{"formula": "Mo3Te4Se2", "space_group": "P3m1", "property": "spontaneous polarisation and its reversal", "method": {"name": "r²SCAN+rVV10, with a search for a non-polar structure from which the Berry phase could be followed, at 0 K", "program": "The DFT code, with our own scripts for that search", "known_error": "In our tests on eight crystals a second program repeated the reference's energy within about 4 meV per atom, but those references all had sound paths to their crystals, and lay less than 200 meV per atom above them."}, "notes": ["The reference was relaxed with its symmetry held, and is given with its own axes, origin and order of sites.", "References were sought only in the crystal's primitive cell. An antipolar order that needs a larger cell wasn't tried, and could lie far lower, even below the crystal.", "The values leave out spin–orbit coupling."], "caution": "Some of these results are doubtful; see the notes after them.", "structure": {"cell": {"a": 3.457, "c": 21.417}, "sites": [["Mo", "1a", 0, 0, 0], ["Mo", "1a", 0, 0, 0.3479], ["Mo", "1b", "1/3", "2/3", 0.6648], ["Te", "1a", 0, 0, 0.5795], ["Te", "1a", 0, 0, 0.7501], ["Te", "1b", "1/3", "2/3", 0.0853], ["Te", "1b", "1/3", "2/3", 0.9147], ["Se", "1b", "1/3", "2/3", 0.2728], ["Se", "1b", "1/3", "2/3", 0.4232]], "relaxed_in": "r²SCAN+rVV10", "starting_structure": "a calculated one from the Alexandria database"}, "values": {"spontaneous_polarisation_μC_per_cm2": null, "switching_barrier_upper_bound_meV_per_atom": null, "polar_well_depth_upper_bound_meV_per_atom": null, "ideal_switching_field_upper_bound_MV_per_cm": null, "reference_energy_above_the_crystal_meV_per_atom": 68.4, "reference_structure": {"space_group": "R-3m", "cell": {"a": 3.491, "c": 61.5}, "sites": [["Mo", "3a", 0, 0, 0], ["Mo", "6c", 0, 0, 0.4404], ["Te", "6c", 0, 0, 0.1968], ["Te", "6c", 0, 0, 0.2558], ["Se", "6c", 0, 0, 0.3592]]}}, "ground_state": {"method": "r²SCAN+rVV10", "program": "dft", "energy_above_hull_meV_per_atom": 38, "magnetic_order": "none"}, "notes_on_the_results": {"notes": ["No polarisation or barrier is given. The reference is a non-polar structure halfway to the reversed crystal, but it has no gap, or one under 0.15 eV, in r²SCAN+rVV10 (whose gaps are usually too narrow). Each atom is taken straight to a nearby place of its kind in the reversed copy, so routes on which a group turns far, and most on which layers slide, aren't tried.", "With no path to it, a reference this high says little of how firmly the crystal is polar, and no depth is given for the polar well.", "The remaining notes are on the crystal's structure and ground state.", "In r²SCAN+rVV10, a gap as narrow as this crystal's is often half the real one, or less."]}, "run_times": {"this_property": ["r²SCAN+rVV10 relaxation, 3 runs (9 atoms): from 29 s (198 k-points, 5 steps) to 77 s (448 k-points, 4 steps) on 16 vCPUs (Intel Xeon), summing to 2.5 min."]}}